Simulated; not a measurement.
{"step": "AlH(CH3)F* → Al(CH3)F* + H*", "face": "RhAl(110)", "about": "Part of a network of reactions for the thermal atomic layer deposition of RhAl on itself. The slab was cut from the crystal at rev-vdW-DF2's lattice (a = 2.990 Å), and is 6.4 Å thick, with its lowest 50% of atoms held and Al and Rh outermost. In rev-vdW-DF2 it had the lowest surface energy of 8 endings of 5 low-index faces that aren't polar, each in its smallest cell, at chemical potentials midway between those of the film's equilibria with its two neighbouring solids. In rev-vdW-DF2's tests of this slab with Cl, CO and an adatom, a finer k-mesh than the energies' moved an energy of adsorption by up to 0.04 eV (2.3%), a wider cell (where the site was the same) by 0.009 eV (0.5%), and more held layers by 0.06 eV (3.7%), where the percentages are of those energies' mean size.", "method": "Plane-wave PAW DFT in our DFT code. rev-vdW-DF2 made the structures and vibrations, from starts that learned potentials proposed, and r²SCAN+rVV10, optB88-vdW and RPBE are single points on those structures. optB88-vdW is close kin to rev-vdW-DF2, so their agreement shows little, and RPBE has no dispersion, so it binds large fragments too weakly. A star marks what is adsorbed. Each fragment is alone in its cell on a clean face, where a film that grows is crowded and rough. Energies are electronic, with no zero-point energy unless they say so. The slab is Al32Rh32, with its lowest 32 atoms held, in a cell of 1.01 nm² by 25 Å, with a dipole correction. Its k-mesh is 2×2 shifted for structures and 3×3 for energies, which are extrapolated from a Gaussian smearing of 0.2 eV. Each energy had a search for lower electronic states. rev-vdW-DF2's also tested for a magnet, and the other methods have spin only where it found one. Wavenumbers are with the slab held still, so by the reduced mass the stretch of a bond to one of its atoms is too low, by up to about half where that atom is much the lighter. Reactants and products are each at their lowest found, and apart, from runs that aren't among those timed here. Free molecules and solids were relaxed in rev-vdW-DF2 too, in cells and meshes of their own, and each method has one cutoff for them and the slab. Atoms count as bonded within 1.22 times the sum of their covalent radii plus 0.1 Å, and hollows of different stacking aren't told apart.", "search": "The learned potential PET-MAD began 18 scans and 40 guesses with the bonds half made, and refined the lowest, which it also tried at 24 other places. Another learned potential climbed from 32 copies of the lowest tops. DFT tried 1 of the lowest paths, and a lower one may exist. Moves between sites and conformers are taken to be faster than the step. One calculator jumped between all these structures, which is the likely cause of any warning on its trajectory's energy.", "known_errors": ["Against 15 barriers of small molecules on Ru, Rh, Ir and NiAl, derived from measurements (three are those of functionals that match molecular beams, one of them RPBE), the mean absolute error was 0.41 eV (46% of the mean size) in rev-vdW-DF2, 0.50 (55%) in r²SCAN+rVV10, 0.35 (39%) in optB88-vdW and 0.16 (18%) in RPBE. On average rev-vdW-DF2 put the 7 from the gas 0.56 eV (77%) too low, the 5 splittings on the surface 0.29 eV (31%) too low and the 3 recombinations 0.28 eV (22%) too high. In rev-vdW-DF2, 29 differences between them of over 0.2 eV (0.87 on average) were 58% off, and 86% had the right sign. So rev-vdW-DF2 missed our pass mark (0.2 eV and 25%, with differences under 50% off and 85% right in sign). RPBE met it. Trends between faces are barely tested. No measured case had a halogen, a precursor or a large ligand, or was on Mo or a silicide.", "In all 26 whole reactions that were checked against tabulated enthalpies (of metal halides, carbonyls and RuO₄), all four methods put the way from the gaseous precursor to the film too far uphill, by a mean 1.6 to 1.9 eV a molecule (47% to 57% of the mean size). Their spread doesn't show this error, and how it's shared among the steps is unknown.", "A random 162 steps were searched again on PET-MAD alone, about three times as hard and from another seed. In rev-vdW-DF2 its top was over 0.1 eV lower (about 14% of a typical barrier) in 24, and that much higher in 11. Only 10 of the lower ones were converged saddles that lead to the products, and those were at most 0.5 eV lower.", "As a test of the program alone, VASP made r²SCAN+rVV10 single points on the same structures for 1099 steps of smaller fragments without spin. Its barriers differed from our DFT code's by a mean 0.004 eV (0.6% of their mean size), and by at most 0.03."], "outcome": "The top is a saddle that was converged on DFT's forces, with a negative curvature along its mode. DFT relaxations from its two sides gave the structures before and after it. Those could stop at 0.05 eV/Å, so either may be a shelf and no true minimum.", "top_above_the_reactants_eV": {"rev-vdW-DF2": 0.04, "r²SCAN+rVV10": 0.05, "optB88-vdW": 0.06, "RPBE": 0.05, "range": "0.02 eV, of values near zero (0.02 eV without RPBE)"}, "top_above_the_free_molecule_eV": {"rev-vdW-DF2": -2.68, "r²SCAN+rVV10": -3.05, "optB88-vdW": -2.6, "RPBE": -2.0, "range": "1.05 eV, 41% of their mean size (0.45 eV without RPBE)", "signs": "agree"}, "reaction_energy_eV": {"rev-vdW-DF2": 0.03, "r²SCAN+rVV10": 0.07, "optB88-vdW": 0.05, "RPBE": 0.04, "range": "0.04 eV, of values near zero (0.04 eV without RPBE)", "signs": "too near zero to tell"}, "rates": {"about": "By transition-state theory, at kT/h over the highest in free energy of the top and the two sides, with no tunnelling, diffusion or count of equivalent paths. Where two fragments meet, a constant is per site, and is to be multiplied by both coverages. The adsorbate's atoms vibrate harmonically on a rigid slab, with imaginary modes and those under 50 cm⁻¹ raised to that, which understates the entropy of what is loosely bound.", "°C": [200, 300, 400], "forward": {"rev-vdW-DF2_zero_point_change_to_the_top_eV": -0.05, "rev-vdW-DF2_prefactor_over_the_top_at_300_°C_per_s": "1.5e+13", "log10_rate_constant_per_s": {"rev-vdW-DF2": [13.0, 13.1, 13.1], "r²SCAN+rVV10": [12.7, 12.9, 13.0], "optB88-vdW": [12.9, 13.1, 13.1], "RPBE": [13.0, 13.1, 13.1], "range": [0.3, 0.2, 0.1], "range_without_RPBE": [0.3, 0.2, 0.1]}}, "backward": {"rev-vdW-DF2_zero_point_change_to_the_top_eV": -0.02, "rev-vdW-DF2_prefactor_over_the_top_at_300_°C_per_s": "9.6e+12", "log10_rate_constant_per_s": {"rev-vdW-DF2": [12.8, 12.9, 13.0], "r²SCAN+rVV10": [13.0, 13.1, 13.1], "optB88-vdW": [13.0, 13.1, 13.1], "RPBE": [12.9, 13.0, 13.0], "range": [0.2, 0.2, 0.1], "range_without_RPBE": [0.2, 0.2, 0.1]}}, "from_the_gas": {"about": "Of an ideal gas that is trapped at every collision, and then either leaves or takes this step, on 15 sites a nm².", "collisions_per_site_and_s_at_10_Pa": [10000.0, 9300.0, 8600.0], "log10_chance_per_collision": {"rev-vdW-DF2": [0.0, 0.0, 0.0], "r²SCAN+rVV10": [0.0, 0.0, 0.0], "optB88-vdW": [0.0, 0.0, 0.0], "RPBE": [0.0, 0.0, 0.0], "range": [0.0, 0.0, 0.0], "range_without_RPBE": [0.0, 0.0, 0.0]}}}, "in_rev-vdW-DF2": {"apart": {"AlH(CH3)F*": "Al to 2 Al and 2 Rh; F to 1 Al; H to 1 Rh", "Al(CH3)F*": "Al to 2 Al and 2 Rh; F to 1 Al", "H*": "H to 1 Al and 2 Rh"}, "along_the_path": {"before": {"eV_against_the_top_on_the_structures_mesh": -0.06, "parting_Al1–H7_Å": 2.01, "bonded": "Al to 2 Al and 2 Rh; F to 1 Al; H to 1 Rh"}, "top": {"eV_against_the_top_on_the_structures_mesh": 0.0, "parting_Al1–H7_Å": 2.68, "bonded": "Al to 2 Al and 2 Rh; F to 1 Al; H to 1 Rh"}, "after": {"eV_against_the_top_on_the_structures_mesh": -0.05, "parting_Al1–H7_Å": 3.19, "bonded": "Al to 2 Al and 2 Rh; F to 1 Al; H to 2 Rh"}}, "at_the_top": {"bonds_to_the_slab_Å": {"Al1–Rh(s)": [2.52, 2.57], "Al1–Al(s)": [2.76, 3.02], "F6–Al(s)": [1.91], "H7–Rh(s)": [1.67]}, "own_bonds_Å": {"Al1–C2": 1.95, "C2–H3": 1.1, "C2–H4": 1.1, "C2–H5": 1.1, "Al1–F6": 1.83}, "bader_charge_e": 0.12, "bader_charges_e": {"Al1": 2.06, "C2": -0.73, "H3": 0.01, "H4": 0.01, "H5": 0.01, "F6": -0.96, "H7": -0.28}, "work_function_eV": {"clean": 5.05, "with_it": 4.96}, "d_band_centre_of_the_bonded_atoms_when_clean_eV": -1.61, "largest_move_of_a_slab_atom_Å": 0.21, "wavenumbers_cm-1": "278i 49 73 90 129 163 172 227 315 422 479 621 652 663 1173 1393 1397 1606 2937 3012 3018", "structure_Å": "Al1 0.00 0.00 1.95; C2 -0.63 0.47 3.73; H3 -1.61 0.97 3.69; H4 0.08 1.15 4.23; H5 -0.73 -0.43 4.36; F6 1.54 -0.98 2.07; H7 1.80 1.84 1.20; Al(s) -1.83 1.34 -0.04; Al(s) 1.76 -1.19 0.18; Rh(s) 0.80 1.39 -0.07; Rh(s) -0.90 -1.08 -0.14"}}, "notes": ["No barrier was sought between the gas and its adsorbed state."], "run_times": ["a search for a fragment's poses with the learned potential PET-MAD (71 atoms): 523 s on 16 vCPUs (Intel Xeon).", "a search for a step's saddles with the learned potential PET-MAD (71 atoms): 496 s on 16 vCPUs (AMD EPYC).", "rev-vdW-DF2 search for a saddle and its ends in our DFT code, with the learned potential PET-MAD choosing the steps (71 atoms): 210 s on 16 vCPUs (AMD EPYC).", "rev-vdW-DF2 relaxation of a slab in our DFT code (64 atoms): 21 s on 16 vCPUs (AMD EPYC).", "rev-vdW-DF2 single point on a slab in our DFT code, with a search for lower electronic states, 3 runs (64 to 71 atoms): 12 to 307 s each on 16 vCPUs (AMD EPYC, Intel Xeon).", "r²SCAN+rVV10 single point on a slab in our DFT code, with a search for lower electronic states, 2 runs (64 to 71 atoms): 72 to 362 s each on 16 vCPUs (AMD EPYC, Intel Xeon).", "optB88-vdW single point on a slab in our DFT code, with a search for lower electronic states, 2 runs (64 to 71 atoms): 21 to 38 s each on 16 vCPUs (AMD EPYC).", "RPBE single point on a slab in our DFT code, with a search for lower electronic states, 2 runs (64 to 71 atoms): 18 to 32 s each on 16 vCPUs (AMD EPYC).", "searches for saddles and their ends with a learned potential, and not DFT (71 atoms): 7 s on one shared H100.", "rev-vdW-DF2 force constants of an adsorbate by finite differences in our DFT code, 2 runs (71 atoms): 168 to 287 s each on 16 vCPUs (AMD EPYC)."]}